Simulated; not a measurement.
{"formula": "SrMgF4", "space_group": "Cmc2_1", "property": "point defect", "of": {"defect": "Sm on Sr's site"}, "method": {"name": "r²SCAN supercell at one k-point, searched from several starting structures in PBEsol, corrected for its size, and set against HSE06's band edges, with the 4f electrons of Sm held in the core, as many as Sm³⁺ has", "program": "VASP 6.6.1, with our DFT code for the band edges and the permittivity, and pydefect 0.10.1 for the correction", "known_error": "This sort of defect wasn't checked systematically, but donors' levels deeper than 0.1 eV were 0.4 eV from measured ones on average, and anion vacancies' 0.6 eV; any level at which the 4f shell of Sm gains or loses an electron is missing, and so is any charge that needs one; formation energies were 0.5 eV off for Schottky and Frenkel pairs, nearly all in halides, and a like calculation of neutral oxygen vacancies was 0.8 eV off."}, "notes": ["Charges from +1 to −1 were calculated, in a supercell of 72 atoms whose images lie 10.9 Å apart. There, at one mean-value k-point, away from Γ, VASP relaxed eleven defect structures with PBEsol, and then, with r²SCAN, the best at each charge that the defect held. A relaxation stops, often at its first step in the second functional, once it is predicted to gain under 4 meV more in the first or 8 meV in the second, and that gain is counted. One that runs out of steps may have up to 50 meV left. The size correction (after Kumagai and Oba) uses a static permittivity of 6.8 to 16.4 by axis.", "The 4f electrons of Sm are held in the core, so any band edge, level or trapping that they would bring is left out.", "The remaining notes are on the crystal's structure and ground state.", "The gap of a halide in r²SCAN is typically 25 to 35% too narrow, by our tests."], "caution": "Some of these results are doubtful; see the notes after them.", "values": {"host_band_gap_eV": 9.12, "stable_charges": [1, 0], "further_charges_may_be_stable": true, "transition_levels": [{"charges": "+1/0", "above_valence_band_eV": null, "below_conduction_band_eV": null}], "formation_energy_with_fermi_level_at_valence_band_top_eV": {"+1": -6.73, "0": null}, "formation_energy_with_fermi_level_in_mid_gap_eV": -2.17, "growth_for_these_energies": {"favours_the_defect": "most", "chemical_potentials_from_elements_at_0_K_eV": {"Sm": -0.76, "Sr": -1.22}, "in_equilibrium_with": ["the phases into which the crystal would decompose, in its place", "elemental Mg", "solid MgF₂ from the Materials Project", "solid SrF₂ from the Materials Project", "solid Sr₄Sm₃F₁₇ (structure by analogy)"]}, "unpaired_electrons_outside_4f_shells": {"+1": 0, "0": 1}}, "structure": {"cell": {"a": 3.942, "b": 14.403, "c": 5.61}, "sites": [["Sr", "4a", 0, 0.1578, 0], ["Mg", "4a", 0, 0.4156, 0.0532], ["F", "4a", 0, 0.0844, 0.5743], ["F", "4a", 0, 0.2984, 0.2457], ["F", "4a", 0, 0.3384, 0.7684], ["F", "4a", 0, 0.4659, 0.3888]], "relaxed_in": "r²SCAN", "starting_structure": "a measured one from the Crystallography Open Database"}, "ground_state": {"method": "r²SCAN", "program": "our DFT code", "energy_above_hull_meV_per_atom": 18, "magnetic_order": "none"}, "notes_on_the_results": {"notes": ["Aligned by the mean electrostatic potential, HSE06's valence-band top lies 1.08 eV below r²SCAN's, and its conduction-band bottom 0.30 eV above r²SCAN's, whose gap is 7.75 eV with the supercell's settings. Unless it is said below, a deep level stays put while those edges move, so its depth changes by that edge's shift.", "It isn't known whether the defect can turn negative.", "At a charge of +1, it has 9 F at 2.33 to 2.59 Å, where Sr had 9 F at 2.45 to 2.91 Å. At a charge of 0 the defect has the localised electron. 89% of its orbital is on one Sm. The Sm's 9 bonds to F, of 2.33 to 2.59 Å, lengthen by between 0.04 and 0.71 Å. The Sm moves 0.27 Å relative to those neighbours.", "The competing phases have Sm only as trivalent, so a real phase with another valence could raise the defect's least cost. These energies put the crystal 18 meV per atom above its competing phases of other formulas, which is within the functional's error, so it is taken as level with them, which narrows the chemical potentials' range or fixes them.", "The following capture's numbers are only for information, and aren't settled, since the energy of one of its two charges isn't. At a charge of 0 the defect can capture a hole from the valence-band top, which frees 7.27 eV. The atoms then move, by 5.0 amu^½ Å in mass-weighted distance, and give 1.64 eV to phonons, so the emission peaks at 5.63 eV. Of that relaxation, 0.75 eV is the correction for the cell's size, mostly for the ions' polarisation beyond it. The motion and its forces are only those within the cell. By the forces that set off that motion, the phonons' mean energy is 44 meV, and so the Huang–Rhys factor is 37. That makes the band 0.63 eV wide at half its height in the cold, and 0.76 eV at 300 K. The two states' parabolas cross 4.8 eV up, which is the classical barrier to capture without light. Any error in HSE06's gap passes into these energies.", "At a charge of 0 the electron settles deeply on Sm, whose empty d levels r²SCAN may put far too low, so that charge's energy and levels aren't settled.", "These numbers aren't settled, and are only for information. With the Fermi level at the valence-band top, the formation energy came out at 0.54 eV at a charge of 0. A localised carrier's energy is from an orbital of the distorted cell without it, and moves with its band edge from r²SCAN to HSE06. Counted from the valence-band top, the runs put the level (+1/0) at 7.27 eV.", "With the Fermi level at the valence-band top, the formation energy is 10.95 eV at a charge of −1. By these runs that charge is never stable, and in a larger cell the defect may not keep it.", "F₂ is taken as no richer than at 1000 K and 1 bar, and all else is at 0 K. With the Fermi level less than 6.73 eV above the valence-band top its energy is below zero, so it would form until it had pushed the Fermi level back.", "Only the nearest neighbours are listed, so longer bonds may be left out. HSE06 often makes so wide a gap too narrow, by a few tenths of an eV or, in the widest, by over 2 eV, so levels may lie further from one edge or both than is given, and one just inside the true gap may be missed. The edges' error also passes into the formation energies of charged states, and of those with a shallow or localised carrier.", "Another form of this crystal is 2 meV per atom lower, so this one may be unstable to a distortion that this supercell can't hold."]}, "run_times": {"this_property": ["Our DFT code, r²SCAN single point (12 atoms, 60 k-points): 10 s on 4 vCPUs (AMD EPYC).", "Our DFT code, HSE06 single point with band energies (12 atoms, 36 k-points, bands at 3 k-points): 34 s on 16 vCPUs (AMD EPYC).", "Our DFT code, r²SCAN single point with band energies (12 atoms, 144 k-points, bands at 4 k-points): 12 s on 4 vCPUs (AMD EPYC).", "Our DFT code, r²SCAN DFPT Γ-point phonons, permittivity and Born charges with their ground state (12 atoms, 60 k-points, further k-points of its own for the field's response): 22 s on 16 vCPUs (AMD EPYC).", "pydefect, finite-size charge corrections, 14 runs: 2 to 3 s each on 4 vCPUs (Intel Xeon), summing to 29 s.", "Its runs, timed or not, include those on the perfect crystal, and any on an element, but not those behind its hull of competing phases."]}}